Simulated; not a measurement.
{"formula": "Rb2MgThTe4", "space_group": "P2/m", "property": "band gap", "method": {"name": "HSE06, without phonons or spin–orbit coupling, but for the values that name the coupling", "program": "dft", "known_error": "In our tests on 150 semiconductors to which it gave 1 to 4 eV, HSE06 missed the measured gap by 0.3 eV on average, and was up to about 1 eV too narrow in ionic ones."}, "notes": ["The change that spin–orbit coupling makes to the gap is from HSE06 made self-consistent with it.", "In our tests on 16 gaps under 4 eV, HSE06 with the coupling was 0.2 eV narrower than measured on average, and it can be 1 eV narrower in an ionic crystal."], "structure": {"cell": {"a": 7.736, "b": 4.538, "c": 8.853, "beta": 107.66}, "sites": [["Rb", "1a", 0, 0, 0], ["Rb", "1e", 0.5, 0.5, 0], ["Mg", "1f", 0, 0.5, 0.5], ["Th", "1g", 0.5, 0, 0.5], ["Te", "2m", 0.2235, 0, 0.6934], ["Te", "2n", 0.2602, 0.5, 0.2933]], "relaxed_in": "r²SCAN+rVV10", "starting_structure": "a calculated one from the Alexandria database"}, "values": {"band_gap_eV": 1.83, "gap_type": "direct", "valence_top_at": "Γ", "conduction_bottom_at": "Γ", "least_direct_gap_eV": 1.83, "band_gap_with_spin_orbit_eV": 1.63, "least_direct_gap_with_spin_orbit_eV": 1.63}, "ground_state": {"method": "r²SCAN+rVV10", "program": "dft", "energy_above_hull_meV_per_atom": 32, "band_gap_eV": 1.58, "band_gap_with_spin_orbit_eV": 1.4, "magnetic_order": "none"}, "run_times": {"this_property": ["HSE06 single point with band energies (8 atoms, 45 k-points, bands at 10 k-points): 21 s on 16 vCPUs (Intel Xeon).", "HSE06 single point (8 atoms, 12 k-points): 4 s on 16 vCPUs (AMD EPYC).", "HSE06+SOC single point (8 atoms, 12 k-points): 34 s on 16 vCPUs (Intel Xeon).", "Together these used 16 vCPU-minutes."]}}